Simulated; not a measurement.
{"formula": "PdGeO4", "space_group": "C2/m", "property": "point defect", "of": {"defect": "interstitial O"}, "method": {"name": "HSE06 supercell at one k-point, with the atoms held where r²SCAN+rVV10 left them after a search in PBEsol, and corrected for its size", "program": "VASP 6.6.1, with our DFT code for the band gap and the permittivities, and pydefect 0.10.1 for the correction"}, "notes": ["Charges from +2 to −2 were calculated, in a supercell of 72 atoms whose images lie 9.9 Å apart. There, at one mean-value k-point, away from Γ, VASP relaxed 16 defect structures with PBEsol, and then, with r²SCAN+rVV10, the best at each charge that the defect held. A relaxation stops, often at its first step in the second functional, once it is predicted to gain under 4 meV more in the first or 8 meV in the second, and that gain is counted. One that runs out of steps may have up to 50 meV left. The size correction (after Kumagai and Oba) uses a static permittivity of 3.7 to 14.9 by axis.", "Each charge's spin was chosen at a k-point that splits degenerate levels, and in PBEsol unless another came close there, so a higher one may be the true one. Only its likeliest places were calculated, so a lower one may have been missed. Only the nearest neighbours are listed, so longer bonds may be left out.", "In such a compound of Pd, HSE06's gap may be too wide as well as too narrow, and the levels' depths err with it.", "The remaining notes are on the crystal's structure and ground state.", "In our tests on compounds of Rh, Ir, Pd, Pt or Au with oxygen or a halogen, the gap in r²SCAN+rVV10 was typically 30 to 50% narrower than HSE06's, which may itself be too wide."], "caution": "Some of these results are doubtful; see the notes after them.", "structure": {"cell": {"a": 8.943, "b": 2.937, "c": 5.132, "beta": 101}, "sites": [["Pd", "2a", 0, 0, 0], ["Ge", "2d", 0, 0.5, 0.5], ["O", "4i", 0.1097, 0, 0.3792], ["O", "4i", 0.3891, 0, 0.1441]], "relaxed_in": "r²SCAN+rVV10", "starting_structure": "a calculated one from the Alexandria database"}, "values": {"host_band_gap_eV": 3.11, "stable_charges": [1, 0], "transition_levels": [{"charges": "+1/0", "above_valence_band_eV": 0.99, "below_conduction_band_eV": 2.12}]}, "ground_state": {"method": "r²SCAN+rVV10", "program": "our DFT code", "energy_above_hull_meV_per_atom": 95, "magnetic_order": "none"}, "notes_on_the_results": {"notes": ["VASP then ran HSE06 on four of the defect's structures and on the perfect cell, with the atoms held. Those are the states that were stable in r²SCAN or might become so, and the hybrid hasn't tested any other charge. The valence-band top is the perfect cell's highest level, moved by r²SCAN's step from its k-point to the true top, and the gap of 3.1 eV is HSE06's by our DFT code.", "As the Fermi level rises through the gap, the defect's charge goes from +1 to 0. (+1/0) lies 0.99 eV above the valence-band top and 2.12 eV below the conduction-band bottom. No negative state was found to be stable in the gap (though the crossing (0/−1) lies only 0.08 eV inside the conduction band).", "Counting from the valence-band top, the study from r²SCAN+rVV10's energies, in the same gap, has (+2/+1) at 0.41 eV; (+1/0) at 1.14 eV.", "At a charge of 0, it has 1 O at 1.42 Å, and one O atom has moved 0.8 Å away from it. At a charge of +1, with one unpaired electron and 76% of the atoms' spin on two O, it has 1 O at 1.34 Å.", "At a charge of +2, HSE06 leaves a force of 2.2 eV/Å, net of any in the perfect cell, on an atom of a localised state that misses being stable by 0.15 eV, so that state might gain up to some tenths of an eV by relaxing."], "on_the_method": {"known_error": "This sort of defect wasn't checked systematically, but donors' levels deeper than 0.1 eV were 0.3 eV from measured ones on average, and anion vacancies' 0.5 eV."}}, "run_times": {"this_property": ["Our DFT code, r²SCAN single point, 2 runs (6 atoms): 5 s (128 k-points) and 9 s (648 k-points) on 4 vCPUs (AMD EPYC).", "Our DFT code, r²SCAN single point with band energies, 3 runs (6 atoms, 128 k-points): from 6 s (bands at 45 k-points) to 8 s (bands at 235 k-points) on 4 vCPUs (AMD EPYC), summing to 20 s.", "Our DFT code, HSE06 single point with band energies (6 atoms, 128 k-points, bands at 4 k-points): 43 s on 16 vCPUs (AMD EPYC).", "Our DFT code, r²SCAN single point with band energies (6 atoms, 288 k-points, bands at 4 k-points): 7 s on 4 vCPUs (AMD EPYC).", "Our DFT code, r²SCAN DFPT Γ-point phonons, permittivity and Born charges with their ground state (6 atoms, 240 k-points, further k-points of its own for the field's response): 17 s on 16 vCPUs (AMD EPYC).", "pydefect, finite-size charge corrections, 18 runs: 2 to 3 s each on 4 vCPUs, summing to 44 s.", "Its runs, timed or not, include those on the perfect crystal, and the semilocal search for the defect's structures."]}}